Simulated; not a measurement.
{"formula": "MgTiRh4Zn2", "space_group": "P4/mmm", "property": "shifts of the vibrations at Γ with pressure", "method": {"name": "harmonic modes at Γ, from force constants by perturbation theory in r²SCAN, in cells with 2% less and more volume, with the shape and atoms relaxed", "program": "The DFT code, with our own scripts for the modes and their slopes", "known_error": "In our only test on a metal, Sb, the slope was nearly twice the measured one, while in 14 insulators without moments, half of 62 measured slopes, all under 10 cm⁻¹ per GPa, were met within 0.4."}, "notes": ["A Grüneisen parameter is −d ln ν/d ln V, and a slope is that times the frequency over the bulk modulus, both at zero pressure and 0 K.", "In our tests, two codes' Grüneisen parameters differed by up to 0.15 for lines above 170 cm⁻¹, and mostly by up to 0.4 for those from 90 to 150, and none under 90 was compared. For a line near 90 cm⁻¹ that pressure softens fast, they were −5.9 and −4.4.", "In our tests on 20 non-magnetic metals in r²SCAN, 1.5 times the k-points along each axis changed the highest line's Grüneisen parameter by 3% or less in 18, and by 10 and 14% in the other two.", "The k-points can move a metal's low modes far: in our tests a denser mesh raised one by half in one metal, and made a large imaginary one real in another."], "caution": "Some of these results are doubtful; see the notes after them.", "structure": {"cell": {"a": 4.27, "c": 6.078}, "sites": [["Mg", "1a", 0, 0, 0], ["Ti", "1d", 0.5, 0.5, 0.5], ["Rh", "4i", 0, 0.5, 0.2546], ["Zn", "1b", 0, 0, 0.5], ["Zn", "1c", 0.5, 0.5, 0]], "relaxed_in": "r²SCAN", "starting_structure": "a calculated one from the Open Quantum Materials Database"}, "values": {"highest_mode_slope_cm-1_per_GPa": 3.3, "highest_mode_gruneisen_parameter": 1.85, "least_gruneisen_parameter_of_modes_from_50_cm-1": 1.2, "modes": [{"frequency_cm-1": 102, "symmetry": "Eu", "allowed_in": "infrared", "gruneisen_parameter": 1.2, "slope_cm-1_per_GPa": 0.7, "kinetic_energy_and_motion": "Rh 61%, Zn 28%"}, {"frequency_cm-1": 138, "symmetry": "Eg", "allowed_in": "Raman", "gruneisen_parameter": 2.2, "slope_cm-1_per_GPa": 1.6, "kinetic_energy_and_motion": "Rh 100%"}, {"frequency_cm-1": 159, "symmetry": "B2u", "allowed_in": "neither Raman nor infrared", "gruneisen_parameter": 1.6, "slope_cm-1_per_GPa": 1.4, "kinetic_energy_and_motion": "Rh 100%"}, {"frequency_cm-1": 170, "symmetry": "A2u", "allowed_in": "infrared", "gruneisen_parameter": 2.29, "slope_cm-1_per_GPa": 2.1, "kinetic_energy_and_motion": "Zn 85%"}, {"frequency_cm-1": 181, "symmetry": "Eu", "allowed_in": "infrared", "gruneisen_parameter": 2.24, "slope_cm-1_per_GPa": 2.2, "kinetic_energy_and_motion": "Ti 62%, Zn 32%"}, {"frequency_cm-1": 187, "symmetry": "A1g", "allowed_in": "Raman", "gruneisen_parameter": 2.04, "slope_cm-1_per_GPa": 2.1, "kinetic_energy_and_motion": "Rh 100%"}, {"frequency_cm-1": 188, "symmetry": "Eg", "allowed_in": "Raman", "gruneisen_parameter": 2.07, "slope_cm-1_per_GPa": 2.1, "kinetic_energy_and_motion": "Rh 100%"}, {"frequency_cm-1": 188, "symmetry": "B1g", "allowed_in": "Raman", "gruneisen_parameter": 2.07, "slope_cm-1_per_GPa": 2.1, "kinetic_energy_and_motion": "Rh 100%"}, {"frequency_cm-1": 199, "symmetry": "Eu", "allowed_in": "infrared", "gruneisen_parameter": 2.72, "slope_cm-1_per_GPa": 3.0, "kinetic_energy_and_motion": "Zn 62%, Rh 33%"}, {"frequency_cm-1": 207, "symmetry": "A2u", "allowed_in": "infrared", "gruneisen_parameter": 2.08, "slope_cm-1_per_GPa": 2.4, "kinetic_energy_and_motion": "Zn 78%, Rh 18%"}, {"frequency_cm-1": 229, "symmetry": "Eu", "allowed_in": "infrared", "gruneisen_parameter": 1.97, "slope_cm-1_per_GPa": 2.5, "kinetic_energy_and_motion": "Zn 55%, Rh 21%, Ti 18%"}, {"frequency_cm-1": 263, "symmetry": "A2u", "allowed_in": "infrared", "gruneisen_parameter": 1.75, "slope_cm-1_per_GPa": 2.5, "kinetic_energy_and_motion": "Ti 72%"}, {"frequency_cm-1": 321, "symmetry": "A2u", "allowed_in": "infrared", "gruneisen_parameter": 1.7, "slope_cm-1_per_GPa": 3.0, "kinetic_energy_and_motion": "Mg 91%"}, {"frequency_cm-1": 325, "symmetry": "Eu", "allowed_in": "infrared", "gruneisen_parameter": 1.85, "slope_cm-1_per_GPa": 3.3, "kinetic_energy_and_motion": "Mg 84%"}], "bulk_modulus_GPa": 182, "percent_change_of_axes_for_1_percent_of_volume": {"a": 0.31, "c": 0.38}}, "ground_state": {"method": "r²SCAN", "program": "dft", "energy_above_hull_meV_per_atom": 0, "magnetic_order": "none"}, "notes_on_the_results": {"notes": ["If it's really a metal, free electrons largely hide the infrared lines.", "A separate calculation of its harmonic spectrum, by frozen waves, found no imaginary mode at its own wavevectors."]}, "run_times": {"this_property": ["r²SCAN relaxation in a fixed cell, 5 runs (8 atoms, 768 k-points): from 7 s (1 step) to 13 s (2 steps) on 16 vCPUs (Intel Xeon), summing to 51 s.", "r²SCAN DFPT Γ-point phonons with their ground state, 3 runs (8 atoms, 768 k-points): 9.3 to 12 min each on 16 vCPUs (Intel Xeon), summing to 30 min.", "Together these used 8.3 vCPU-hours."]}}